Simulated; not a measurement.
{"material": "amorphous Nb₅₈Zr₄₂ oxide", "family": "optical oxide films and glasses", "design": {"base": "Nb", "second": "Zr", "second_percent": 42, "third": null, "third_percent": 0, "fourth": null, "fourth_percent": 0}, "nominal_atomic_percent": {"Nb": 17.63, "O": 69.6, "Zr": 12.77}, "method": "One cell of this glass, which learned potentials quenched from the melt and DFT then relaxed. One cell's values scatter about the glass's. Springs kept the hot anions from pairing. So fast a quench leaves more disorder than a real glass has, and the composition may really crystallise or unmix. VASP then calculated the cells in r²SCAN+rVV10 at one k-point, without spin. A cell counts as relaxed if no force is over 0.15 eV/Å. A learned potential proposes how the ions follow a strain or a field, and directions in which it slides are pinned. That can leave one cell's modulus a fifth too high. The moduli are Voigt's averages, an upper bound. Neighbours are counted within 1.32 times the cation's usual distance to its three nearest anions, and their means are over the cations. The mean bond length averages each kind of bond's median. The formation energy is from the elements' crystals and molecules, whose runs had their own cutoff and k-meshes, with no correction. The electrons' responses are plain r²SCAN's. The spectrum is of independent electrons on a finer mesh, with the empty bands raised by HSE06's shift. Tauc's line is fitted where α is 30,000 to 200,000 per cm, and no gap is given where it ends well below the cells' lowest transitions. The index is at 633 nm, from ε∞ in a finite field, with that spectrum's dispersion.", "check_against_measurements": {"summary": "Against measurements on dense films and bulk glasses of oxides and oxynitrides, this method's mean error, and its root-mean-square error in a change, were: density 1% low and 5% (45 cases); Young's modulus 18% low and 21% (29 cases); index 1% high and 3% (34 cases); dielectric constant κ 3% low and 37% (76 cases); Tauc gap 13% low and 23% (31 cases, and 1 with no value). Over amorphous materials of all sorts, they were 1% high and 2% for 50 bond lengths, and 1% high and 13% for 53 coordination numbers. No formation energy or thermal conductivity was compared.", "properties": {"density": {"bar": "met", "least_change_taken_as_resolved": "12%"}, "Young's modulus": {"bar": "missed, with an error in a change of 21% (23% among films), against a bar of 11% and 64% for predicting no change", "least_change_taken_as_resolved": "26%"}, "refractive index": {"bar": "missed, with an error in a change of 4.1% among films, against a bar of 3.5% and 19% for predicting no change", "least_change_taken_as_resolved": "7%"}, "dielectric constant κ": {"bar": "missed, with an error in a change of 37% (45% among films), against a bar of 15% and 90% for predicting no change", "least_change_taken_as_resolved": "57%"}, "Tauc gap": {"bar": "missed, with an error in a change of 23%, against a bar of 9% and 39% for predicting no change", "least_change_taken_as_resolved": "26%"}, "mean bond length": {"bar": "missed, with an error in a change of 2.7% among films, against a bar of 2% and 22% for predicting no change", "least_change_taken_as_resolved": "4%"}, "mean coordination number": {"bar": "missed, with an error in a change of 13% (15% among films), against a bar of 10% and 69% for predicting no change", "least_change_taken_as_resolved": "17%"}}}, "known_limit": "In the comparison with measurements, five of nine films with much La or Zr had a calculated κ of 1.6 to 1.8 times the measured one, though two of LaLuO₃ had a third too little. So a rise in κ that comes from adding either may not be real.", "atoms_in_the_cell": {"Nb": 18, "O": 71, "Zr": 13}, "density_g_per_cm3": 4.855, "youngs_modulus_gpa": 95.722, "mean_coordination": 6.0, "mean_bond_length_angstrom": 2.035, "formation_energy_ev_per_atom": -3.169, "static_dielectric_constant": 20.347, "refractive_index": 2.179, "tauc_gap_ev": 4.347, "bulk_modulus_gpa": 66.882, "shear_modulus_gpa": 37.941, "electronic_dielectric_constant": 4.534, "hse06_gap_between_levels_at_gamma_ev": 3.898, "failures": [], "structure_from_the_learned_potential": {"cubic_cell_side_angstrom": 11.095, "positions_angstrom": {"Nb": [[7.744, 10.957, 2.994], [9.694, 10.193, 9.344], [7.104, 1.638, 10.904], [3.66, 10.286, 10.559], [2.876, 2.278, 8.411], [2.827, 3.793, 2.259], [8.294, 5.027, 3.448], [7.099, 5.953, 6.273], [0.521, 9.788, 0.906], [0.843, 9.652, 5.303], [9.157, 6.975, 8.583], [2.222, 6.572, 5.871], [2.37, 1.767, 4.652], [0.715, 7.097, 2.957], [4.875, 8.52, 7.609], [5.473, 6.79, 0.03], [8.536, 8.333, 4.672], [3.965, 7.677, 3.095]], "O": [[4.132, 9.519, 6.221], [6.071, 4.444, 6.075], [2.43, 7.671, 1.902], [8.332, 2.762, 0.595], [3.666, 6.017, 10.867], [8.26, 8.718, 9.036], [4.633, 8.862, 0.204], [6.075, 9.809, 8.095], [2.749, 0.793, 9.621], [9.756, 7.123, 3.38], [7.465, 2.141, 9.145], [5.202, 6.857, 1.996], [5.559, 2.468, 0.244], [5.319, 0.024, 10.342], [7.117, 0.196, 1.331], [8.477, 5.555, 1.584], [10.596, 8.594, 8.61], [6.085, 5.156, 10.63], [1.794, 2.032, 2.572], [1.554, 4.962, 6.572], [3.684, 6.449, 4.532], [4.429, 4.274, 1.665], [1.325, 10.124, 6.978], [5.817, 7.305, 6.473], [4.75, 9.239, 3.506], [10.083, 9.375, 5.091], [5.408, 1.251, 6.213], [0.307, 9.058, 2.607], [9.908, 9.138, 0.239], [1.435, 6.553, 9.104], [8.552, 7.611, 6.379], [6.447, 0.962, 3.878], [8.347, 9.095, 2.648], [7.153, 7.912, 0.368], [5.574, 7.621, 9.353], [9.647, 0.356, 7.99], [9.279, 6.424, 10.351], [7.225, 9.75, 4.772], [0.971, 2.458, 9.266], [10.939, 2.889, 0.99], [9.659, 3.753, 9.407], [8.209, 2.368, 6.221], [7.351, 6.662, 4.242], [3.203, 7.247, 7.335], [0.852, 7.73, 6.483], [8.106, 10.912, 10.207], [7.65, 5.857, 8.058], [0.521, 2.722, 4.671], [7.052, 3.748, 3.557], [3.397, 9.332, 8.895], [1.53, 8.643, 10.642], [9.908, 3.969, 3.372], [0.014, 0.418, 1.481], [1.011, 0.21, 4.449], [10.379, 5.901, 7.724], [3.631, 0.528, 4.21], [4.597, 2.609, 8.911], [1.932, 8.243, 4.354], [2.344, 10.839, 0.778], [2.574, 1.952, 6.548], [11.028, 6.886, 1.213], [2.7, 3.009, 0.376], [0.502, 4.919, 10.7], [8.819, 5.028, 5.435], [0.737, 5.926, 4.449], [0.139, 10.961, 10.162], [2.728, 4.14, 8.933], [9.209, 0.877, 3.343], [3.287, 3.368, 4.106], [1.728, 5.308, 2.116], [10.705, 3.331, 7.154]], "Zr": [[6.526, 2.573, 5.319], [9.109, 2.296, 7.968], [8.984, 7.618, 1.29], [9.664, 4.327, 0.17], [10.812, 2.056, 2.855], [1.235, 1.57, 0.018], [5.217, 10.731, 5.069], [4.377, 3.916, 10.547], [1.556, 8.427, 8.366], [10.797, 4.376, 5.477], [6.616, 9.451, 10.083], [0.621, 4.533, 8.679], [1.688, 6.54, 0.012]]}}, "structure_relaxed_by_dft": {"cubic_cell_side_angstrom": 11.096, "positions_angstrom": {"Nb": [[7.756, 10.948, 3.008], [9.711, 10.191, 9.392], [7.107, 1.652, 10.918], [3.641, 10.273, 10.55], [2.857, 2.249, 8.405], [2.823, 3.827, 2.266], [8.277, 5.031, 3.43], [7.101, 5.92, 6.28], [0.563, 9.786, 0.949], [0.851, 9.616, 5.322], [9.167, 6.996, 8.557], [2.236, 6.543, 5.859], [2.385, 1.756, 4.639], [0.684, 7.069, 2.968], [4.851, 8.486, 7.568], [5.468, 6.812, 0.01], [8.543, 8.31, 4.68], [3.934, 7.686, 3.08]], "O": [[4.063, 9.495, 6.192], [6.056, 4.422, 6.108], [2.404, 7.733, 1.874], [8.336, 2.787, 0.6], [3.653, 6.032, 10.869], [8.258, 8.74, 9.009], [4.628, 8.846, 0.175], [6.052, 9.804, 8.024], [2.748, 0.78, 9.651], [9.752, 7.104, 3.384], [7.481, 2.14, 9.158], [5.183, 6.891, 1.971], [5.552, 2.485, 0.237], [5.308, 0.012, 10.325], [7.125, 0.233, 1.359], [8.469, 5.578, 1.578], [10.598, 8.603, 8.621], [6.07, 5.169, 10.609], [1.795, 2.046, 2.561], [1.563, 4.939, 6.568], [3.681, 6.44, 4.518], [4.419, 4.321, 1.675], [1.293, 10.134, 7.006], [5.826, 7.297, 6.438], [4.717, 9.245, 3.511], [10.091, 9.369, 5.092], [5.449, 1.2, 6.267], [0.279, 9.046, 2.64], [9.932, 9.158, 0.243], [1.439, 6.567, 9.101], [8.564, 7.613, 6.396], [6.476, 0.942, 3.919], [8.337, 9.082, 2.65], [7.149, 7.926, 0.326], [5.541, 7.617, 9.31], [9.661, 0.363, 8.048], [9.286, 6.456, 10.333], [7.224, 9.719, 4.772], [0.999, 2.468, 9.289], [10.946, 2.887, 0.977], [9.674, 3.764, 9.408], [8.228, 2.376, 6.213], [7.353, 6.657, 4.247], [3.204, 7.219, 7.337], [0.868, 7.728, 6.474], [8.096, 10.907, 10.231], [7.654, 5.851, 8.061], [0.503, 2.685, 4.671], [7.036, 3.756, 3.572], [3.403, 9.341, 8.87], [1.555, 8.68, 10.626], [9.89, 3.971, 3.366], [0.038, 0.406, 1.52], [1.118, 0.147, 4.462], [10.385, 5.907, 7.716], [3.724, 0.606, 4.197], [4.578, 2.575, 8.901], [1.908, 8.18, 4.333], [2.363, 10.828, 0.817], [2.585, 1.933, 6.529], [11.012, 6.903, 1.203], [2.705, 3.035, 0.391], [0.519, 4.936, 10.711], [8.814, 5.041, 5.44], [0.696, 5.91, 4.479], [0.165, 10.972, 10.203], [2.74, 4.14, 8.928], [9.225, 0.866, 3.362], [3.249, 3.411, 4.105], [1.717, 5.373, 2.148], [10.731, 3.325, 7.169]], "Zr": [[6.517, 2.55, 5.342], [9.124, 2.3, 7.975], [8.973, 7.642, 1.255], [9.681, 4.344, 0.165], [10.794, 2.068, 2.851], [1.259, 1.565, 0.052], [5.237, 10.701, 5.101], [4.364, 3.929, 10.53], [1.558, 8.443, 8.358], [10.783, 4.353, 5.481], [6.6, 9.464, 10.012], [0.642, 4.545, 8.682], [1.687, 6.566, 0.008]]}}, "run_times": ["melt and quench on the learned potential PET-MAD-S 1.6 (with VASP's single points, to correct its pressure), 6 runs (102 atoms): 8,045 to 9,606 s each on 4 vCPUs (AMD EPYC).", "r²SCAN+rVV10 relaxation in VASP, 6 runs (102 atoms): 293 to 1,374 s each on 16 vCPUs (AMD EPYC, Intel Xeon).", "r²SCAN response to a field in VASP, 4 runs (102 atoms): 1,147 to 5,376 s each on 16 vCPUs (AMD EPYC, Intel Xeon).", "r²SCAN response to a field in VASP (again, by damped steps, as the Born charges had missed their sum rule), 2 runs (102 atoms): 4,149 to 8,123 s each on 16 vCPUs (AMD EPYC, Intel Xeon).", "r²SCAN+rVV10 force constants in VASP, 4 runs (102 atoms): 280 to 1,205 s each on 16 vCPUs (AMD EPYC, Intel Xeon).", "r²SCAN+rVV10 elastic constants in VASP, 6 runs (102 atoms): 803 to 1,798 s each on 16 vCPUs (AMD EPYC, Intel Xeon).", "HSE06 levels in VASP, 4 runs (102 atoms): 254 to 416 s each on 16 vCPUs (AMD EPYC, Intel Xeon).", "r²SCAN optical spectrum in VASP, 4 runs (102 atoms): 563 to 1,286 s each on 16 vCPUs (AMD EPYC, Intel Xeon)."]}